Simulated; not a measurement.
{"formula": "BiCr(PO4)2", "space_group": "P-3m1", "property": "band gap and magnetic moments under pressure", "method": {"name": "r²SCAN+U (U = 1 eV on Cr), from cells of slightly less and more volume with the shape and atoms relaxed, at 0 K", "program": "dft", "known_error": "In our tests of r²SCAN on nine mostly stiff crystals without moments, the gap's dE/d ln V was on average 1.0 eV from the measured one and its dE/dP 7 meV per GPa, though a soft crystal's error per GPa can be many times that, and those tests say nothing of a magnet's slopes."}, "notes": ["The slopes leave out spin–orbit coupling, which can change them.", "The remaining notes are on the crystal's structure and ground state.", "In our tests on oxides, the gap in r²SCAN with a U missed measured ones by 0.5 eV on average, and was about as often too wide as too narrow.", "With spin–orbit coupling a gap in r²SCAN+U is usually too narrow, so it needn't be nearer the real one than the gap without.", "r²SCAN+U can choose the wrong magnetic order, or give one to a crystal that really has none."], "caution": "Some of these results are doubtful; see the notes after them.", "values": {"gap_slope_with_pressure_meV_per_GPa": 27.5, "gap_slope_with_log_volume_eV": -3.65, "least_direct_gap_slope_with_log_volume_eV": -3.57, "log_moment_slope_with_log_volume": 0.15, "hydrostatic_bulk_modulus_GPa": 133}, "structure": {"cell": {"a": 5.089, "c": 6.587}, "sites": [["Bi", "1a", 0, 0, 0], ["Cr", "1b", 0, 0, 0.5], ["P", "2d", "1/3", "2/3", 0.2313], ["O", "2d", "1/3", "2/3", 0.0004], ["O", "6i", 0.1679, 0.8321, 0.3053]], "relaxed_in": "r²SCAN+U (U = 1 eV on Cr)", "starting_structure": "a calculated one from the Alexandria database"}, "ground_state": {"method": "r²SCAN+U", "program": "dft", "energy_above_hull_meV_per_atom": 67, "band_gap_eV": 3.43, "band_gap_with_spin_orbit_eV": 2.86, "magnetic_order": "antiferromagnetic"}, "notes_on_the_results": {"notes": ["With 2% less and more volume (steps of 0.02 in ln V), and the shape and atoms relaxed, in the same magnetic order, the pressure changes by +2.78 and −2.53 GPa, which is a bulk modulus of 133 GPa. Each 1% of volume changes a by 0.26% and c by 0.49%.", "The r²SCAN+U gap changes by +71 meV when squeezed and by −75 meV when stretched, so dE/d ln V is −3.65 eV and dE/dP is 27.5 meV per GPa.", "The least direct gap changes by +70 meV when squeezed and by −73 meV when stretched, so its dE/d ln V is −3.57 eV and its dE/dP is 26.9 meV per GPa.", "The integral of the spin density's size, which is 0.26 μB per atom, changes by −0.29% when squeezed and by +0.30% when stretched, so d ln m/d ln V is 0.15.", "A small strain leads to a lower energy, so the structure may be unstable, and these results are for it with its symmetry kept."]}, "run_times": {"this_property": ["r²SCAN+U relaxation in a fixed cell, 7 runs (24 atoms, 135 k-points, spin-polarised): from 26 s (3 steps) to 74 s (6 steps) on 16 vCPUs, summing to 5.5 min.", "r²SCAN+U single point with band energies, 3 runs (24 atoms, 135 k-points, bands at 53 k-points, spin-polarised): 18 to 30 s each on 16 vCPUs (AMD EPYC), summing to 70 s.", "Together these used 1.8 vCPU-hours."]}}